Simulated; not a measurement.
{"formula": "CaTiTeO6", "space_group": "P312", "property": "surface energy and band edges", "of": {"face": "(0 0 0 1)", "termination": "half a plane of Ca, with 3 O at 1.44 Å beneath it as cut"}, "method": {"name": "r²SCAN on a slab, with HSE06 for the band edges that are marked so", "program": "dft", "known_error": "In our tests on ten faces, ionisation energies were on average 0.4 eV off in HSE06 and 0.8 in r²SCAN, and up to 1.1 and 1.7 too low (MgO), and seven faces' affinities 0.3 and 0.4 eV off on average, and up to 0.9 and 1.2; the surface energy is untested."}, "notes": ["The cut leaves half of one plane on each side, and a face that ends in a whole plane can have very different values.", "The cut breaks 13.0 Ca–O (2.40 Å) bonds per nm², for the two new faces together.", "The slab is bare and stoichiometric. A learned potential (PET-OMat) chose its cut and starting positions, from which r²SCAN relaxed it, with its middle held. A reconstruction may have been missed.", "The values leave out spin–orbit coupling.", "The remaining notes are on the crystal's structure and ground state.", "In a wide-gap oxide of Ti, V, Nb, Ta, Mo or W, the gap in r²SCAN is typically 0 to 15% below the measured edge of absorption, by our tests."], "structure": {"cell": {"a": 5.16, "c": 5.007}, "sites": [["Ca", "1a", 0, 0, 0], ["Ti", "1d", "1/3", "2/3", 0.5], ["Te", "1f", "2/3", "1/3", 0.5], ["O", "6l", 0.3758, 0.0061, 0.7131]], "relaxed_in": "r²SCAN", "starting_structure": "a calculated one, made by putting other elements into a structure from the Materials Project or the Crystallography Open Database and relaxing it with the learned potential PET-OMat", "slab": {"atoms": 72, "thickness_A": 20.0, "surface_cell": {"a": 5.16, "b": 8.94, "gamma": 90.0}}}, "values": {"surface_energy_J_per_m2": 0.9, "ionisation_energy_eV": 5.72, "electron_affinity_eV": 2.63, "ionisation_energy_hse06_eV": 6.52, "electron_affinity_hse06_eV": 2.23, "gap_at_face_eV": 3.08, "tensile_surface_stress_averaged_over_directions_N_per_m": -1.6, "outer_atoms_move_out_from_slab_middle_A": {"Ca": -0.54}}, "ground_state": {"method": "r²SCAN", "program": "dft", "energy_above_hull_meV_per_atom": 0, "magnetic_order": "none"}, "run_times": {"this_property": ["The learned potential PET-OMat, first guess at the structure, which DFT may not use (9 atoms): 7 s on 4 vCPUs (AMD EPYC).", "The learned potential PET-OMat, screening and relaxations of candidate slabs, 4 runs (at most 128 atoms): from 1.7 min (1 face) to 9.3 min (12 faces) on 16 vCPUs (AMD EPYC), summing to 15 min.", "r²SCAN single point, 10 runs: from 13 s (54 atoms, 6 k-points, cell with vacuum) to 2.5 min (54 atoms, 88 k-points, cell with vacuum) on 16 vCPUs (AMD EPYC), summing to 6.5 min.", "r²SCAN single point, 6 runs: from 9 s (9 atoms, 96 k-points) to 50 s (54 atoms, 4 k-points, cell with vacuum) on 4 vCPUs, summing to 2.2 min.", "r²SCAN relaxation in a fixed cell, 6 runs (cell with vacuum): from 24 s (36 atoms, 8 k-points, 6 steps) to 50 s (81 atoms, 6 k-points, 7 steps) on 16 vCPUs (AMD EPYC), summing to 3.8 min.", "r²SCAN single point with band energies, 3 runs (cell with vacuum): from 61 s (54 atoms, 12 k-points, bands at 22 k-points) to 81 s (81 atoms, 9 k-points, bands at 16 k-points) on 16 vCPUs (AMD EPYC), summing to 3.7 min.", "r²SCAN single point with band energies (9 atoms, 4×4×4 k-mesh, bands at 1 k-point): 5 s on 4 vCPUs (Intel Xeon).", "HSE06 single point with band energies (9 atoms, 4×4×4 k-mesh, bands at 2 k-points): 8 s on 16 vCPUs (AMD EPYC).", "HSE06 single point, 3 runs (cell with vacuum): from 60 s (36 atoms, 6 k-points) to 89 s (54 atoms, 6 k-points) on 16 vCPUs (AMD EPYC), summing to 3.6 min.", "Together these used 9.0 vCPU-hours.", "These runs were for 4 cuts of its faces together."]}}